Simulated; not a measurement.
{"formula": "LiCaUN3", "space_group": "P2_1/m", "property": "refractive index and optical absorption", "method": {"name": "r²SCAN by independent particles, moved to HSE06's gap, without excitons, local fields, phonons or spin–orbit coupling", "program": "dft", "known_error": "In our tests on 54 crystals with direct gaps over 1.2 eV, it missed the refractive index measured below the gap by 3% on average, while Abbe numbers were about a quarter too high, and absorption near the edge was often only half the measured."}, "notes": ["The onsets share the error of HSE06's gap. In our three tests on gaps that end in an empty f level, HSE06 without spin–orbit coupling lay 0 to 1.1 eV above the measured optical gap.", "Coordinates of k are in the reciprocal axes of the conventional cell.", "The remaining notes are on the crystal's structure and ground state.", "In our tests against measurement, r²SCAN bound U₂N₃ too strongly, by 0.12 to 0.15 eV per atom, though it had UN's formation energy right.", "The gap in r²SCAN is typically 20 to 30% too narrow, by our tests.", "With spin–orbit coupling a gap in r²SCAN is usually too narrow, so it needn't be nearer the real one than the gap without."], "caution": "Some of these results are doubtful; see the notes after them.", "values": {"refractive_index_at_long_wavelengths": 2.46, "electronic_permittivity": 6.07, "refractive_index_at_589_nm": 2.63, "refractive_index_at_589_nm_by_polarisation": {"at 29° from c": 2.37, "at 42° from a": 2.67, "along b": 2.84}, "birefringence_at_long_wavelengths": 0.37, "birefringence_at_589_nm": 0.47, "abbe_number": null, "onset_of_direct_absorption_at_1_per_μm_eV": 2.81, "onset_above_band_gap_eV": 0.13, "onset_of_direct_absorption_at_10_per_μm_eV": 3.13, "direct_absorption_at_589_nm_per_μm": 0, "efficiency_of_an_ideal_solar_cell_0.5_μm_thick_by_direct_absorption_percent": 6.8}, "structure": {"cell": {"a": 5.972, "b": 3.587, "c": 8.322, "beta": 102.66}, "sites": [["Li", "2e", 0.1573, 0.25, 0.046], ["Ca", "2e", 0.8677, 0.25, 0.3087], ["U", "2e", 0.6271, 0.25, 0.6774], ["N", "2e", 0.2932, 0.25, 0.4998], ["N", "2e", 0.463, 0.25, 0.2112], ["N", "2e", 0.9483, 0.25, 0.8157]], "relaxed_in": "r²SCAN", "starting_structure": "a calculated one from the Alexandria database"}, "ground_state": {"method": "r²SCAN", "program": "dft", "energy_above_hull_meV_per_atom": 73, "magnetic_order": "none"}, "notes_on_the_results": {"notes": ["Every transition is moved up by 1.25 eV, which makes the least direct gap 2.73 eV, as in HSE06. The band gap in HSE06 is 2.69 eV, and without phonons nothing is absorbed between the two.", "The transition across r²SCAN's least direct gap, at a point near k = (0.2, 0, −0.03), is forbidden or nearly so: its Kane energy 2|p|²/m is under 0.01 eV. No transition at that point up to 3.0 eV higher has a mean Kane energy of 1 eV.", "Some polarisation reaches 1 per μm at 2.76 eV, and at 2.92 eV all of them do, a spread of 0.16 eV. The first polarisation lies at 51° from a and the last at 23° from c, 75° apart.", "Up to 10 eV, the mean ε₂, smoothed by 0.1 eV, has peaks of 6.3 at 4.2 eV, 6.6 at 4.8 eV and 6.4 at 7.4 eV.", "The mean index rises by 0.1732 from 656 to 486 nm, for an Abbe number of 9.4, which doesn't count, since the crystal absorbs at or near those wavelengths.", "Sunlight (AM1.5G) offers 4.1 mA/cm² above the band gap of 2.69 eV, of which a film 500 nm thick on a mirror, with no reflection at its front, absorbs 3.1. With only the radiative loss of a perfect absorber with that gap, a film's efficiency would be 6.8%.", "With an empty 5f shell, the real absorption can begin far under HSE06's gap. UO₃'s begins about 1 eV under it (Wei et al., Chem. Sci. 16, 6744, 2025), and uranyl salts absorb from 2.5 eV (Skrodzki et al., Sci. Rep. 8, 11629, 2018), though our HSE06 gives UO₂F₂ a gap of 5.0 eV. If p, d or f levels of uranium form a band edge, spin–orbit coupling mixes them, which can brighten a weak or forbidden transition, though not one that parity forbids, and can shrink the spread between polarisations. r²SCAN misplaces the f levels of uranium, so the transitions from or to them are unreliable.", "Spin–orbit coupling, which is left out, narrows the least direct gap by 0.29 eV, and may move the onsets by as much. A solar cell's efficiency could be far from this one."]}, "run_times": {"this_property": ["HSE06 single point with band energies (12 atoms, 96 k-points, bands at 7 k-points): 3.4 min on 16 vCPUs (Intel Xeon).", "r²SCAN single point with independent-particle optics (12 atoms, 96 k-points, 48-point k-mesh for the optics, 114 bands, k·p interpolation between the k-points): 72 s on 4 vCPUs (Intel Xeon).", "r²SCAN single point with independent-particle optics (12 atoms, 96 k-points, 1 k-point for the optics, 51 empty bands): 29 s on 4 vCPUs (Intel Xeon).", "Together these used 62 vCPU-minutes."]}}